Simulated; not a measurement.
{"formula": "Ba2CrO5", "space_group": "C2/m", "property": "relaxed structure and formation energy", "method": {"name": "r²SCAN", "program": "dft", "known_error": "On oxides and halides in our tests, it missed measured formation enthalpies by 0.07 eV per atom and volumes by 1% on average. Its competing phases and elements may have used one too. Put on one zero, their energies agreed within 0.13 meV per atom in nine of ten, but about one magnetic run in fifty ended in another state."}, "notes": ["The hull is built from a list of measured and predicted phases of these elements, in the same method. Most of those were relaxed by a learned potential and then loosely by DFT, which in a few left the potential's cell as it was.", "In our tests the cohesive energies of 22 transition metals missed by 0.4 eV per atom on average, and a compound carries its elements' errors in proportion.", "A label such as Ba1 counts that element's sites, in the structure's order.", "The formation energy is relative to bcc Ba, antiferromagnetic bcc Cr and O₂ molecules.", "Our list of phases has no other structure of this formula, so none was compared.", "The gap in r²SCAN is typically 20 to 30% too narrow, by our tests."], "caution": "Some of these results are doubtful; see the notes after them.", "structure": {"cell": {"a": 14.453, "b": 5.946, "c": 7.532, "beta": 116.21}, "sites": [["Ba", "4i", 0.0142, 0, 0.2659], ["Ba", "4i", 0.3477, 0, 0.8836], ["Cr", "4i", 0.3315, 0, 0.3524], ["O", "4g", 0, 0.2473, 0], ["O", "4i", 0.2156, 0, 0.3413], ["O", "4i", 0.4156, 0, 0.5848], ["O", "8j", 0.1552, 0.2732, 0.7614]], "relaxed_in": "r²SCAN", "before_relaxation": {"source": "a calculated one from the Open Quantum Materials Database", "space_group": "C2/m", "cell": {"a": 14.333, "b": 5.904, "c": 7.344, "beta": 117.12}, "sites": [["Ba", "4i", 0.017, 0, 0.2763], ["Ba", "4i", 0.344, 0, 0.877], ["Cr", "4i", 0.3358, 0, 0.3609], ["O", "4g", 0, 0.2464, 0], ["O", "4i", 0.2217, 0, 0.3698], ["O", "4i", 0.4289, 0, 0.5989], ["O", "8j", 0.156, 0.2679, 0.7622]]}}, "values": {"formation_energy_eV_per_atom": -2.62, "energy_above_hull_meV_per_atom": 8, "cohesive_energy_eV_per_atom": 5.34, "band_gap_eV": 1.33, "gap_is_direct": false, "least_direct_gap_eV": 1.35, "density_g_per_cm3": 4.65, "volume_Å3_per_atom": 18.15, "magnetic_order": "none", "dimensions_of_bonding": 3, "is_polar": false, "nearest_neighbours_Å": {"Cr–O": 1.63, "Ba–O": 2.42}, "neighbours": {"Ba1": "7 O at 2.42 to 3.18 Å [2 more O at 3.74 Å]", "Ba2": "9 O (2 at 2.48 and 7 at 2.82 to 3.34 Å, the nearest two 74° apart) [1 more O at 3.67 Å]", "Cr": "4 O (1 at 1.63, 1 at 1.64 and 2 at 1.65 Å) [CrO₄ tetrahedron]", "O1": "4 Ba (2 at 2.42 and 2 at 2.48 Å)", "O2 and O3": "1 Cr at 1.63 to 1.64 Å and 3 Ba (1 at 2.71 to 2.82 and 2 at 3.18 to 3.34 Å)", "O4": "1 Cr at 1.65 Å and 3 Ba (1 at 2.87, 1 at 2.99 and 1 at 3.01 Å)"}, "shortest_distances_of_other_pairs_Å": {"Ba–Cr": 3.64, "Ba–Ba": 3.73}, "lowest_mixture_of_other_formulas": [{"formula": "BaCrO4", "space_group": "Pnma", "share_of_atoms": 0.75, "formation_energy_eV_per_atom": -2.583, "structure_is_from": "the Materials Project"}, {"formula": "BaO", "space_group": "Fm-3m", "share_of_atoms": 0.25, "formation_energy_eV_per_atom": -2.759, "structure_is_from": "the Materials Project"}], "energy_above_that_mixture_meV_per_atom": 8}, "notes_on_the_results": {"notes": ["DFT reaches this structure both by itself and after a learned potential has taken the relaxation's first steps. No distortion of lower symmetry was looked for, except any that an order of spins or orbitals brings, so the crystal may be unstable against one.", "In a separate calculation of its elastic constants at 0 K, a strain lowered the structure's energy, so it came out mechanically unstable. These values are for it undistorted.", "No moments survive from a start with parallel spins.", "The band gap is indirect, from the zone-boundary point k = (1, 0, −0.5) to a point near k = (0, 0.59, 0). The least direct gap lies at the zone-boundary point k = (1, 0, −0.5). Here k is in the reciprocal axes of the conventional cell."]}, "run_times": {"relaxation_and_ground_state": ["The learned potential PET-OMat, first guess at the structure, which DFT may not use (16 atoms): 9 s on 4 vCPUs (AMD EPYC).", "r²SCAN single point, 2 runs (16 atoms, 36 k-points, spin-polarised): 17 to 18 s each on 4 vCPUs (AMD EPYC).", "r²SCAN single point (16 atoms, 135 k-points): 9 s on 16 vCPUs (AMD EPYC).", "r²SCAN relaxation, 2 runs (16 atoms, 36 k-points): 10 s (7 steps) and 11 s (6 steps) on 16 vCPUs (AMD EPYC).", "r²SCAN single point with band energies (16 atoms, 36 k-points, bands at 90 k-points): 10 s on 16 vCPUs (AMD EPYC).", "r²SCAN single point with band energies (16 atoms, 36 k-points, bands at 26 k-points): 13 s on 4 vCPUs (AMD EPYC).", "Together these used 14 vCPU-minutes."]}}